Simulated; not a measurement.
{"formula": "Ti5Si3", "space_group": "P6_3/mcm", "property": "barrier to an atom's migration", "of": {"atom": "Ti", "mechanism": "vacancy", "path": "the easiest"}, "method": {"name": "r²SCAN in a supercell, on paths from nudged elastic bands in the learned potential PET-MAD", "program": "The DFT code, with UPET 0.3.1 and ASE 3.30 for the paths"}, "notes": ["The barrier is the least energy, above the lowest form of one isolated vacancy, at which the hops that were found join into an endless path. The energy to make the vacancy, its binding to other defects, and zero-point motion are left out.", "The supercell has 48 atoms and repeats every 9.0 Å, with the crystal's lattice held. The vacancy is neutral, since the crystal is a metal.", "The potential's own values and the size corrections come from structures that the learned potential PET-MAD relaxed and DFT didn't. The potential was trained on r²SCAN.", "Only hops between Ti's own sites were tried, though in an alloy a path through another element's may be lower.", "Each energy has its own size correction, for the strain between the defect and its periodic copies, which the potential finds in a cell of 288 atoms.", "An element's sites are numbered in the order in which the structure lists them.", "Fixed settings of the search for hops, unless a run says otherwise: BFGS relaxes the defect's forms to 0.015 eV/Å or for 150 steps, whichever comes first. A band starts with 5 to 9 images between its ends, and has springs of 1 eV/Å² and the improved tangent. FIRE moves it to 0.3 eV/Å or for 25 steps, and then, with its top image climbing and looser limits for the others, to 0.04 eV/Å or for 80 steps. A band that passes a resting place is split there. A top image that hasn't settled is then moved on its own, by BFGS. A hop is given up if its ends relax to other places, if over 0.12 eV/Å is left on its top image, or if an atom jumps over 2.2 Å between images. In a larger cell BFGS relaxes each form and saddle to 0.01 eV/Å or for 110 steps, with a saddle kept from moving along its band. Any band still running 120 minutes into the search is stopped, and so is any relaxation at 180 minutes.", "Fixed settings of DFT's correction of a hop: it takes up to 10 quasi-Newton steps, which start from the potential's force constants and move no atom over 0.2 Å. They end once the next is predicted to change the energy by under 0.02 eV, or 0.06 after the last that is allowed, and that change is added. A saddle whose first forces reach 0.15 eV/Å (rms) is also tested by a step off it."], "caution": "Some of these results are doubtful; see the notes after them.", "structure": {"cell": {"a": 7.446, "c": 5.109}, "sites": [["Ti", "4d", "1/3", "2/3", 0], ["Ti", "6g", 0.2505, 0, 0.25], ["Si", "6g", 0.608, 0, 0.25]], "relaxed_in": "r²SCAN", "starting_structure": "a measured one from the Crystallography Open Database"}, "values": {"barrier_eV": 1.56, "path_crosses_the_crystal": "along c", "hops_calculated_in_DFT": [{"between": "Ti1 and Ti1", "length_Å": 2.55, "direction": "along c", "saddle_above_the_lowest_form_eV": 1.56}], "neighbours_of_the_moving_atom": {"at_the_limiting_saddle": "3 Si at 2.44 Å and 3 Ti at 2.92 Å", "nearest_other_atom_there": "Si at 3.32 Å", "nearest_Si_there_had_they_not_moved": "2.30 Å", "nearest_Si_when_it_is_on_its_lattice_site": "6 at 2.63 Å"}, "size_correction_in_the_barrier_eV": -0.02, "by_the_learned_potential_alone": {"barrier_eV": 1.24, "energies_along_the_limiting_hop_without_size_correction_eV": [0.0, 0.35, 0.96, 1.26, 0.9, 0.31, 0.01], "limiting_hop_bows_by_Å": 0.0}}, "ground_state": {"method": "r²SCAN", "program": "dft", "energy_above_hull_meV_per_atom": 0, "magnetic_order": "none"}, "notes_on_the_results": {"notes": ["As the potential relaxes it, without DFT, the vacancy is lowest at Ti1. It is 0.83 eV higher at Ti2.", "On the potential's vacancy and saddle, r²SCAN found forces of 0.10 eV/Å (rms). Relaxing them in r²SCAN moved atoms by up to 0.04 Å. That took 1 step for the vacancy and 1 step for the saddle.", "No barrier is given for all three directions, since the lowest path that was found between Ti's own sites needs a hop of 3.12 Å, while Si's lie 2.56 Å from them, so that a cycle of jumps through those, which isn't tried, may be lower.", "In the supercell the potential has 1.26 eV for the saddle that limits its own easiest path, and on the same structures, with no atom moved, a second potential, PET-OMat, has 1.59 eV.", "The search follows a limited number of forms and hops, and can miss a lower path. Of 6 candidate hops, 4 were followed to a saddle."]}, "run_times": {"this_property": ["The learned potential PET-MAD, relaxations and nudged elastic bands for a vacancy's hops (47 atoms, at least 4 paths, minima and saddles relaxed again with 287 atoms): 1.7 min on 16 vCPUs (AMD EPYC).", "The learned potential PET-MAD, finite-difference Hessian to precondition DFT's steps, 2 runs (47 atoms): 44 s each on 4 vCPUs (AMD EPYC).", "r²SCAN single point, 4 runs (47 atoms, 108 k-points): 34 to 78 s each on 16 vCPUs, summing to 4.0 min.", "Together these used 96 vCPU-minutes."]}}